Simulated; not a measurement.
{"material": "amorphous Ta₅₈Bi₁₉Ti₁₆Hf₇ oxide", "nominal_atomic_percent": {"Bi": 5.95, "Hf": 2.19, "O": 68.7, "Ta": 18.15, "Ti": 5.01}, "how_its_cells_were_made": "The learned potential PET-MAD-S 1.6 cooled 6 melts of about 100 atoms (starting temperature 4000 to 4400 K) at 88 to 96 K/ps, with its pressure corrected to DFT's, to 45% of their starting temperature, and then to 300 K in a few ps. VASP, in r²SCAN+rVV10 without spin, then relaxed each glass's atoms and volume at 0 K. Springs kept the hot anions from pairing. So fast a quench leaves more disorder than a real glass has, and the composition may really crystallise or unmix.", "cell": "Number 6 of 6. One cell's values scatter about the glass's.", "atoms_in_the_cell": {"Bi": 6, "Hf": 2, "O": 68, "Ta": 18, "Ti": 5}, "structure": {"method": "A learned potential's quench, last relaxed in r²SCAN+rVV10 by our DFT code.", "cubic_cell_side_angstrom": 11.208, "positions_angstrom": {"Bi": [[10.49, 4.67, 1.86], [8.36, 10.5, 9.66], [1.68, 1.71, 9.85], [7.5, 1.85, 0.68], [5.0, 0.2, 3.44], [2.72, 5.39, 10.94]], "Hf": [[7.88, 6.95, 3.9], [2.26, 6.81, 3.28]], "O": [[7.45, 9.02, 7.95], [0.99, 7.79, 8.58], [9.83, 6.77, 4.59], [6.04, 6.27, 4.62], [9.08, 6.28, 2.07], [5.57, 2.85, 4.72], [5.91, 3.78, 8.07], [7.7, 8.17, 5.56], [1.13, 0.54, 0.5], [5.74, 10.96, 7.13], [10.48, 3.92, 4.18], [6.67, 10.54, 4.46], [8.78, 10.91, 0.6], [2.64, 11.13, 2.38], [0.02, 9.78, 1.91], [8.71, 10.93, 6.62], [6.55, 6.98, 2.19], [2.4, 5.37, 8.23], [3.76, 5.17, 4.06], [9.42, 7.02, 9.13], [6.08, 0.23, 10.66], [9.9, 8.11, 6.87], [4.16, 7.63, 3.65], [3.39, 3.41, 6.33], [2.75, 10.55, 8.45], [2.31, 2.85, 0.58], [6.32, 3.42, 10.89], [10.02, 3.59, 6.94], [4.9, 9.0, 9.26], [5.28, 8.65, 6.19], [1.02, 9.16, 10.62], [6.78, 8.65, 11.16], [3.31, 9.98, 11.03], [10.29, 10.08, 8.78], [1.07, 5.45, 2.56], [0.97, 8.08, 4.07], [2.25, 8.2, 1.78], [7.49, 5.9, 10.99], [0.19, 2.16, 2.64], [8.59, 3.08, 2.31], [3.04, 2.36, 3.37], [4.64, 6.0, 7.11], [0.02, 3.16, 9.94], [3.72, 5.99, 1.52], [9.54, 8.35, 0.18], [3.26, 8.14, 7.66], [8.39, 5.71, 6.68], [8.53, 4.09, 9.22], [8.78, 1.39, 9.22], [11.21, 1.36, 8.01], [6.63, 6.63, 8.65], [8.23, 8.65, 2.51], [3.42, 10.64, 5.58], [8.1, 4.9, 4.28], [0.52, 9.81, 6.3], [8.28, 2.32, 4.87], [2.59, 6.8, 5.54], [4.71, 5.38, 9.69], [5.96, 4.39, 2.53], [9.78, 9.64, 4.21], [0.22, 5.89, 6.41], [3.32, 7.34, 10.14], [10.77, 1.03, 5.41], [3.31, 3.04, 9.19], [6.4, 1.66, 2.49], [0.37, 6.31, 10.97], [5.25, 10.1, 1.78], [9.22, 0.56, 3.0]], "Ta": [[1.8, 9.86, 1.17], [5.3, 9.88, 11.15], [4.06, 4.14, 7.93], [10.91, 7.74, 10.1], [9.88, 5.02, 5.67], [7.11, 9.97, 6.16], [6.75, 4.65, 9.62], [10.76, 8.47, 5.16], [1.85, 1.7, 1.96], [10.57, 11.02, 7.11], [9.88, 2.81, 8.69], [9.95, 1.94, 4.07], [7.94, 7.35, 0.82], [4.55, 7.07, 5.45], [8.33, 7.36, 7.62], [4.06, 10.05, 7.1], [9.43, 10.09, 2.19], [7.15, 3.32, 3.62]], "Ti": [[5.09, 5.95, 2.7], [2.55, 8.94, 9.42], [3.89, 3.43, 4.57], [4.79, 7.15, 8.78], [1.72, 6.65, 7.22]]}}, "density": {"method": "The volume that VASP's r²SCAN+rVV10 gave after the learned potential's quench.", "known_error": "It was 4% from the measured density (root mean square) in 45 oxide glasses and dense films.", "g_per_cm3": 7.31}, "thermal_conductivity": {"method": "Calculated by the harmonic theory of Allen and Feldman, in r²SCAN+rVV10 without spin, by our plane-wave PAW DFT code. That relaxed the cell's atoms again at its volume, to 0.003 eV/Å, and found its force constants by perturbation theory, at 500 eV and Γ. They were interpolated to 4×4×4 wavevectors, with the long-ranged forces of the Born charges. A mode's diffusivity sums its couplings to the others by the heat flux, and we gave that sum's delta function a Gaussian's standard deviation of 1 meV, which is four spacings of the lower half of the modes. The modes have Bose–Einstein statistics, and the structure is frozen at every temperature. Anharmonicity, the long free paths of sound waves, any electrons' heat and a film's interfaces are left out.", "known_error": "It usually reads low, and it failed its check on films. For about 55 bulk oxide glasses at room temperature, it gave a median 0.8 of the measured value, and 0.65 to 1.1 for eight in ten. About a quarter of those were measured as diffusivities, which we multiplied by our own heat capacities. For 19 oxide and nitride films the median was 0.8 too, but that range was 0.5 to 1.6, and it predicted the changes between one laboratory's films no better than assuming none. In–Zn and In–Ga–Zn oxides read 0.45 to 0.75, and no oxide of Hf or Zr could be checked. Other temperatures are nearly unchecked, and the cold values can be much lower still, as Si₃N₄'s was at 100 K.", "at_300_k_w_per_m_k": 0.628, "along_x_y_and_z_at_300_k_w_per_m_k": [0.656, 0.573, 0.657], "by_temperature_w_per_m_k": {"100 K": 0.323, "150 K": 0.438, "200 K": 0.522, "250 K": 0.583, "300 K": 0.628, "400 K": 0.687, "500 K": 0.722, "600 K": 0.743}}, "dielectric_response": {"method": "Perturbation theory in r²SCAN+rVV10 by our DFT code, on a shifted 2×2×2 mesh, with the ions' part from the harmonic modes at Γ. One soft mode can dominate that part in a cell.", "known_error": "These weren't themselves checked against measurements. In 356 oxide cells both constants were a median 2% above those of a method in VASP, whose static constant erred by about 25% against measured oxides. That one was 1.6 to 1.8 times too high for five of nine films with much La or Zr, and only 0.4 to 0.6 of the four highest measured constants, those of Nb₂O₅, SrTa₂O₆, LaLuO₃ and a bismuth borate.", "electronic_dielectric_constant": 4.51, "static_dielectric_constant": 22.2, "mean_born_charges_e": {"Bi": 4.56, "Hf": 5.45, "O": -2.53, "Ta": 6.13, "Ti": 4.64}}, "run_times": ["r²SCAN+rVV10 relaxation, perturbation theory with a field and Allen–Feldman sums in our DFT code (99 atoms): 578 s on 16 vCPUs (AMD EPYC)."]}